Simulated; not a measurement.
{"formula": "KVO2(HPO4)", "space_group": "Pbca", "property": "electric field gradients and quadrupole couplings", "method": {"name": "r²SCAN", "program": "dft", "known_error": "In our tests on 74 crystals, 83 quadrupole couplings of various elements lay typically 10% from the measured ones, and within 25% four times in five, though small ones can be far off."}, "notes": ["The gradients are for atoms at rest. Vzz is the tensor's principal value of largest size. A coupling is the size of eQVzz/h, for the isotope's tabulated quadrupole moment Q (Stone, IAEA, INDC(NDS)-0833, 2021). A site's number counts its element's sites in the structure's order.", "Our tests had no ²H. Where water or a CH₃, NH₃ or NH₄ group turns, a measured coupling is an average, and can be far smaller.", "The remaining notes are on the crystal's structure and ground state.", "In a chromate or an alkali metal's vanadate, the gap in r²SCAN can be too wide, as four were by 15 to 23% in our tests."], "caution": "Some of these results are doubtful; see the notes after them.", "values": {"sites": {"K": {"Vzz_1e21_V_per_m2": 1.41, "asymmetry": 0.85, "isotope": "39K", "quadrupole_coupling_size_MHz": 2.05, "highest_NQR_line_MHz": 1.14}, "V": {"Vzz_1e21_V_per_m2": -5.72, "asymmetry": 0.42, "Vzz_axis": "towards a neighbouring O", "isotope": "51V", "quadrupole_coupling_size_MHz": 7.19, "highest_NQR_line_MHz": 1.51}, "H": {"Vzz_1e21_V_per_m2": 2.17, "asymmetry": 0.13, "isotope": "2H", "quadrupole_coupling_size_MHz": 0.15, "highest_NQR_line_MHz": 0.117}, "P": {"Vzz_1e21_V_per_m2": -3.36, "asymmetry": 0.17}, "O1": {"Vzz_1e21_V_per_m2": 1.93, "asymmetry": 0.95, "isotope": "17O", "quadrupole_coupling_size_MHz": 1.2, "highest_NQR_line_MHz": 0.319}, "O2": {"Vzz_1e21_V_per_m2": 9.63, "asymmetry": 0.33, "isotope": "17O", "quadrupole_coupling_size_MHz": 5.96, "highest_NQR_line_MHz": 1.75}, "O3": {"Vzz_1e21_V_per_m2": 9.32, "asymmetry": 0.43, "isotope": "17O", "quadrupole_coupling_size_MHz": 5.77, "highest_NQR_line_MHz": 1.67}, "O4": {"Vzz_1e21_V_per_m2": 8.68, "asymmetry": 0.19, "isotope": "17O", "quadrupole_coupling_size_MHz": 5.37, "highest_NQR_line_MHz": 1.6}, "O5": {"Vzz_1e21_V_per_m2": -4.62, "asymmetry": 0.57, "isotope": "17O", "quadrupole_coupling_size_MHz": 2.86, "highest_NQR_line_MHz": 0.812}, "O6": {"Vzz_1e21_V_per_m2": 11.1, "asymmetry": 0.77, "isotope": "17O", "quadrupole_coupling_size_MHz": 6.88, "highest_NQR_line_MHz": 1.89}}}, "structure": {"cell": {"a": 6.69, "b": 9.189, "c": 16.92}, "sites": [["K", "8c", 0.2297, 0.187, 0.1053], ["V", "8c", 0.0209, 0.5502, 0.7597], ["H", "8c", 0.2089, 0.1019, 0.4578], ["P", "8c", 0.1978, 0.1115, 0.9068], ["O", "8c", 0.0301, 0.1199, 0.2771], ["O", "8c", 0.0356, 0.0451, 0.8528], ["O", "8c", 0.1076, 0.634, 0.8581], ["O", "8c", 0.1276, 0.2477, 0.9471], ["O", "8c", 0.2227, 0.106, 0.7229], ["O", "8c", 0.2424, 0.5011, 0.474]], "relaxed_in": "r²SCAN", "starting_structure": "a calculated one from the Materials Project"}, "ground_state": {"method": "r²SCAN", "program": "dft", "energy_above_hull_meV_per_atom": 0, "magnetic_order": "none"}, "notes_on_the_results": {"notes": ["By Löwdin's projections, V's d orbitals hold 3.21 electrons, and dxy + dx²−y² − (dxz + dyz)/2 − dz² is +0.03, with z along the axis of Vzz. These counts move charge from anions to cations, so they compare only between sites with like neighbours, and to about 0.03 electron. A positive imbalance makes Vzz more positive, but uneven p orbitals, which aren't counted, often outweigh it.", "Where the asymmetry is near 1, Vzz's sign and axis say little."]}, "run_times": {"this_property": ["r²SCAN single point with electric field gradients (80 atoms, 40 k-points): 68 s on 16 vCPUs (Intel Xeon).", "r²SCAN single point (80 atoms, 40 k-points): 2.6 min on 16 vCPUs (Intel Xeon).", "Together these used 60 vCPU-minutes."]}}